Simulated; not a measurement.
{"formula": "Sc2WRu3", "space_group": "Cmmm", "property": "optical response and colour of a metal", "method": {"name": "r²SCAN", "program": "dft", "known_error": "In our tests on 21 metals, its reflectance near 633 nm missed the measured one by 4 percentage points in the median, but by 19 to 28 in copper, TiN and AuAl₂, and in an earlier test by 38 in VN."}, "notes": ["The spectrum is that of independent particles, without local fields or spin–orbit coupling. The free electrons' damping isn't calculated, but taken as 0.1 eV. The transitions between bands are smeared by 0.1 eV, and their lifetimes, which would smooth peaks and dips, are left out.", "A reflectance is a flat surface's at normal incidence, and the colour is that of its mirror reflection in daylight. They and ε are means over polarisations. The film is free-standing and has that mean ε, and the sunlight is AM1.5G. The sphere is far smaller than the wavelength, and a value for a range is a mean over photon energy.", "The lowest plasmon is taken as the first energy at which ε₁ rises through zero with an ε₂ under 2, or under 5 if that zero is sharp. The strongest peak of energy loss can lie far higher. Over 8 eV ε₁ often grazes zero, so the plasmon can be many eV wide, and another zero could have counted. Its energy hasn't been tested against measurement."], "caution": "The crystal's structure or ground state is in some doubt; see the notes after the results.", "structure": {"cell": {"a": 4.502, "b": 13.403, "c": 3.134}, "sites": [["Sc", "4i", 0, 0.3329, 0], ["W", "2a", 0, 0, 0], ["Ru", "2c", 0.5, 0, 0.5], ["Ru", "4j", 0, 0.1571, 0.5]], "relaxed_in": "r²SCAN", "starting_structure": "a calculated one from the Alexandria database"}, "values": {"unscreened_plasma_energy_of_free_electrons_eV": 4.07, "least_unscreened_plasma_energy_over_polarisations_eV": 3.09, "polarisation_of_plasmon_and_onset": "along c", "lowest_plasmon_eV": 12.25, "interband_onset_eV": null, "reflectance_percent": {"450 nm": 56, "550 nm": 57, "633 nm": 58, "650 nm": 58}, "permittivity_at_633_nm": {"ε1": 9.9, "ε2": 34}, "interband_ε2": {"0.5 eV": 30, "0.75 eV": 34, "1 eV": 29, "1.25 eV": 26, "1.5 eV": 28, "2 eV": 33, "3 eV": 21, "5 eV": 15}, "colour_CIELAB": {"L*": 80, "a*": 0, "b*": 1, "C*": 1}, "sunlight_absorbed_by_an_opaque_piece_percent": 43, "daylight_through_a_10_nm_film_percent": 14, "width_of_hyperbolic_range_eV": 0.0, "absorption_of_a_small_sphere_in_water_um2_per_um3": {"400 to 700 nm": 9.1, "700 to 1350 nm": 3.4}, "mean_interband_ε2_from_800_to_2500_nm": 30}, "ground_state": {"method": "r²SCAN", "program": "dft", "energy_above_hull_meV_per_atom": 15, "magnetic_order": "none"}, "notes_on_the_results": {"notes": ["The free electrons' plasma energy is 4.07 eV (4.3 along a, 3.1 along b and 4.7 along c). The plasmon is given for light polarised along c, where the crystal conducts best. That polarisation's ε₁ first rises through zero at 0.91 eV, but with an ε₂ of 35 that is too damped to count as a plasmon. The lowest zero that is sharp, or has little loss, is the plasmon at 12.25 eV.", "Up to 8 eV, the mean ε₂ of the transitions between bands has local peaks of 34 at 0.7 eV and 34 at 1.8 eV. For light polarised along c, the ε₂ of the transitions between bands is already over 1 at 0.3 eV, the lowest energy that is looked at, so no onset is given. A clear window, in which it stays under 1 just above the plasmon, is looked for only where the plasmon lies under 5 eV.", "At 633 nm, depending on the polarisation, it reflects 61% along a, 59% along b and 54% along c, a contrast of 7 points.", "The absorption of a small sphere of it in water has no strong, clear peak between 0.5 and 5 eV, but rises to 34 μm² per μm³ by 5 eV. The sphere's plasmon needs ε₁ near −3.5 and a small ε₂.", "From 3.28 eV to 3.88 eV, ε₁ is negative for one polarisation and positive for another, and that is the widest of several such stretches. But to count as hyperbolic it has to be larger in size than ε₂ in both, and no such range is 0.05 eV wide. Within that stretch it comes nearest at 3.47 eV, where ε is 1.2 + 19i along a, −1.5 + 25i along b and −0.04 + 19i along c.", "The remaining notes are on the crystal's structure and ground state.", "Another structure of this formula, one built by analogy with a form of PaSc₂Ru₃, in space group P-3m1, lies 9 meV per atom below the crystal."]}, "run_times": {"this_property": ["r²SCAN single point with independent-particle optics (6 atoms, 640 k-points, 160-point k-mesh for the optics, 103 bands, k·p interpolation between the k-points): 96 s on 4 vCPUs (AMD EPYC)."]}}